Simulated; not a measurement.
{"material": "amorphous SiO₂/largely crystalline HfO₂ with an oxide layer of 75% Th and 25% Mg", "family": "dipole layers between amorphous silica and largely crystalline hafnia", "design": {"dopant": "Th", "codopant": "Mg", "share": 25}, "added_cations_1e14_per_cm2": {"Mg": 1.81, "Th": 5.44}, "method": "Learned potentials made this structure. NEP89 quenched the two films, and PET-MAD relaxed them, and then, with every mass set to 25 u, melted the middle of the stack at 5000 K, held it at 3200 K for 4.5 ps, cooled it to 1400 K in 9 ps and then to 100 K, and relaxed it. r²SCAN at 500 eV (PAW, Γ point, dipole correction) then relaxed it for up to 12 steps, towards 0.12 eV/Å. Atoms tagged 0 stayed where the potentials put them, and those tagged 2 moved as one body. The undoped stacks' and crystalline oxides' values were calculated beforehand in the DFT code, with the same PAW files. A threshold shift is the vacuum step of a blank, which is the same stack with a layer of HfO₂, less this stack's.", "check_against_measurements": "This method missed its check: for six elements, differences between mean shifts were 0.32 V off, where 0.25 was allowed and predicting no change gives 0.44. That supports a large change's direction, and not its size. The other quantities are unchecked. No measured shift was compared for Th.", "limits": "There is no silicon channel, gate metal or fixed charge, and the layer was put at the interface by hand. The potentials have no explicit long-range electrostatics. PET-MAD's energies favour large dipoles more than r²SCAN's do, so it probably exaggerates differences between layers. The slab's free faces can set its gap. The melt's height is fixed by an assumed volume for each oxide, which the added thickness mostly repeats.", "note": "This is one small glass. Its step scatters from glass to glass by 0.6 to 1.2 V, depending on the layer, so only the mean of many is a prediction. A state's shares are as the DFT code divides it among the atoms, and another division would give other shares.", "zero_of_the_shifts": "The blank only adds HfO₂ to HfO₂, which should shift nothing, yet its vacuum step lies 0.26 ± 0.05 V from that of the stack with no layer, for an unknown cause. So the zero of these shifts is unsure by about that much, and those from the blank were mostly more negative than the measured ones.", "threshold_shift_of_all_cells_V": {"mean": -0.426, "standard_error": 0.066, "cells": 126, "mean_from_the_stack_with_no_layer": -0.151}, "r2SCAN": {"vacuum_step_hafnia_less_silica_eV": 0.522, "slab_gap_eV": 4.129, "highest_filled_state_shares": {"Si": 0.0, "O": 0.96, "Hf": 0.03, "Th": 0.01, "Mg": 0.0}, "lowest_empty_state_shares": {"Si": 0.01, "O": 0.43, "Hf": 0.43, "Th": 0.12, "Mg": 0.01}, "threshold_shift_V": -0.919, "largest_force_left_eV_per_angstrom": 0.118, "dopants": {"Mg": {"effective_coordination_number": 3.84, "oxygen_bond_angstrom": 1.977, "share_of_its_oxygens_on_Si": 0.62, "share_of_its_oxygens_on_Hf": 0.5}, "Th": {"effective_coordination_number": 6.3, "oxygen_bond_angstrom": 2.385, "share_of_its_oxygens_on_Si": 0.34, "share_of_its_oxygens_on_Hf": 0.59}}, "Si_O_Si_bridges": 41, "oxygens_on_one_Si": 13, "O_O_bonds": 0}, "structure_from_the_learned_potentials": {"cell_angstrom": [10.5, 10.5, 30.0], "elements": "Si O O Si Si Si Si O O Si Si O Si O O O O O O Si O O Si O O O O Si O Si O Si O O O O O O Si O O O Si O Si O Si Si O Si O Si Si O O Si O O O O O O O Si O Si O O O O O O O O O O Hf O O O O O O Hf Hf O Hf Hf Hf Hf O Hf O O Hf Hf Hf O O O O O O Hf Hf O O O O O O O Hf O O Hf O O O O O Hf O Hf O O O O O O O Hf O Hf O Hf Hf O O O Hf O Hf Hf O Th O Th O O O O Mg Th O O Mg Th Th O O O O Th O O", "tags": "1110011111001010100011011001101010001010101110000111001010011011011101011112112112111111121112112111212211211121221112212111221212211211211122111111111111111111111111", "positions_angstrom": [[10.027, 0.932, 13.567], [2.527, 2.897, 12.754], [0.738, 6.668, 12.769], [3.596, 3.694, 6.473], [5.059, 10.08, 8.293], [7.888, 5.241, 13.355], [0.383, 5.989, 14.188], [10.17, 0.092, 12.193], [1.308, 9.028, 13.746], [1.467, 8.071, 12.46], [6.963, 6.134, 8.061], [6.933, 4.547, 8.351], [0.454, 10.134, 10.871], [4.485, 0.013, 5.083], [3.54, 4.678, 10.558], [4.47, 0.942, 7.597], [6.767, 5.445, 14.497], [0.477, 1.61, 7.74], [4.698, 9.013, 7.145], [1.615, 8.083, 6.932], [3.298, 0.58, 15.305], [10.416, 5.891, 9.191], [4.222, 6.594, 6.426], [9.233, 3.752, 9.828], [6.746, 3.403, 10.53], [10.227, 4.294, 7.082], [6.672, 10.283, 8.46], [4.342, 7.402, 12.925], [7.195, 1.292, 11.924], [5.058, 1.201, 6.08], [0.971, 4.476, 14.093], [3.952, 9.093, 5.682], [10.052, 10.477, 9.576], [4.401, 7.62, 5.145], [2.312, 8.982, 5.723], [0.42, 6.954, 6.86], [5.586, 7.187, 16.523], [8.428, 6.353, 7.358], [3.389, 3.579, 9.483], [5.656, 6.439, 7.168], [1.895, 0.357, 10.717], [4.059, 3.789, 8.021], [3.489, 0.571, 10.617], [3.571, 2.059, 9.935], [7.722, 3.465, 9.262], [4.502, 2.638, 5.629], [7.608, 0.792, 7.561], [0.862, 3.185, 7.557], [8.03, 2.126, 8.432], [6.867, 7.079, 11.121], [3.898, 6.046, 13.743], [0.142, 4.497, 9.985], [9.959, 5.845, 7.599], [2.048, 3.235, 6.457], [0.748, 8.568, 11.085], [10.395, 0.1, 7.994], [6.888, 6.876, 9.504], [1.39, 3.783, 8.984], [3.802, 5.15, 5.825], [4.26, 9.961, 9.684], [3.232, 8.255, 16.305], [8.996, 0.065, 7.132], [9.556, 8.548, 16.969], [6.772, 2.814, 12.032], [0.916, 9.347, 7.733], [1.025, 3.473, 12.82], [4.212, 0.483, 12.052], [7.423, 8.527, 11.48], [6.688, 1.162, 6.245], [0.706, 4.334, 11.453], [2.917, 7.122, 7.341], [7.826, 3.644, 13.006], [6.714, 9.986, 18.399], [1.227, 0.807, 20.711], [2.356, 6.03, 17.952], [6.723, 0.288, 24.917], [8.345, 4.313, 18.682], [1.61, 0.877, 17.291], [8.653, 6.065, 23.277], [9.322, 0.785, 17.369], [1.373, 8.983, 18.574], [9.917, 4.024, 22.536], [1.396, 3.75, 20.279], [8.233, 0.828, 19.022], [3.248, 2.247, 16.667], [9.141, 7.607, 21.117], [2.757, 7.598, 19.29], [6.223, 6.468, 19.972], [0.028, 2.454, 21.384], [5.25, 5.865, 23.787], [0.837, 6.78, 19.877], [5.58, 2.304, 21.975], [4.604, 4.082, 17.328], [3.563, 9.456, 23.745], [5.544, 9.975, 20.075], [10.308, 5.94, 21.855], [7.589, 7.643, 22.571], [6.541, 4.47, 19.671], [3.468, 1.902, 18.662], [5.312, 3.099, 12.682], [6.635, 4.866, 24.761], [5.258, 1.541, 16.991], [0.355, 7.566, 23.041], [5.483, 9.907, 23.727], [0.816, 4.884, 18.605], [6.408, 8.389, 20.919], [7.397, 2.731, 22.827], [6.234, 6.113, 21.996], [10.333, 2.422, 12.998], [3.135, 7.898, 21.208], [1.975, 2.528, 22.662], [8.948, 2.21, 20.266], [2.727, 0.6, 22.489], [6.048, 7.936, 23.897], [4.556, 6.696, 19.11], [10.485, 2.261, 16.533], [8.869, 2.872, 15.578], [6.368, 0.32, 22.11], [4.609, 4.152, 22.764], [10.034, 3.319, 18.163], [3.496, 6.596, 24.289], [2.837, 4.043, 21.772], [4.08, 3.228, 15.027], [9.704, 7.817, 18.98], [8.531, 9.322, 23.188], [9.875, 0.856, 22.632], [0.447, 0.842, 14.927], [8.888, 2.452, 24.866], [7.73, 7.076, 18.742], [1.824, 5.691, 22.254], [4.443, 1.342, 23.313], [4.037, 1.661, 13.714], [7.34, 2.558, 18.026], [8.165, 0.981, 23.748], [1.662, 3.568, 16.835], [10.138, 9.4, 21.961], [8.289, 4.108, 23.962], [6.222, 1.446, 20.044], [3.801, 0.294, 20.872], [4.335, 3.198, 20.59], [2.446, 7.724, 23.045], [1.442, 9.655, 22.793], [2.349, 0.308, 19.141], [5.338, 2.891, 18.798], [9.776, 5.945, 17.755], [1.301, 9.207, 15.952], [7.788, 5.979, 11.917], [7.824, 6.87, 16.265], [5.371, 6.888, 11.749], [5.814, 0.98, 14.459], [9.375, 9.762, 19.909], [4.986, 8.565, 13.851], [8.657, 10.094, 16.026], [6.696, 3.077, 15.686], [3.035, 7.907, 12.113], [3.976, 9.433, 18.755], [3.925, 4.496, 12.446], [3.767, 5.924, 16.16], [5.137, 9.578, 16.338], [0.999, 6.782, 15.421], [7.164, 9.055, 15.442], [8.641, 0.361, 14.184], [9.213, 5.834, 14.194], [6.813, 9.948, 13.038], [7.358, 4.861, 16.997], [9.506, 5.054, 20.149]]}, "structure_after_r2SCAN": {"cell_angstrom": [10.5, 10.5, 30.0], "elements": "Si O O Si Si Si Si O O Si Si O Si O O O O O O Si O O Si O O O O Si O Si O Si O O O O O O Si O O O Si O Si O Si Si O Si O Si Si O O Si O O O O O O O Si O Si O O O O O O O O O O Hf O O O O O O Hf Hf O Hf Hf Hf Hf O Hf O O Hf Hf Hf O O O O O O Hf Hf O O O O O O O Hf O O Hf O O O O O Hf O Hf O O O O O O O Hf O Hf O Hf Hf O O O Hf O Hf Hf O Th O Th O O O O Mg Th O O Mg Th Th O O O O Th O O", "tags": "1110011111001010100011011001101010001010101110000111001010011011011101011112112112111111121112112111212211211121221112212111221212211211211122111111111111111111111111", "positions_angstrom": [[9.878, 0.976, 13.522], [2.372, 2.798, 12.711], [0.625, 6.694, 12.725], [3.596, 3.694, 6.473], [5.059, 10.08, 8.293], [7.82, 5.256, 13.292], [0.304, 6.0, 14.142], [10.205, 0.189, 12.157], [1.29, 9.043, 13.688], [1.408, 8.069, 12.411], [6.963, 6.134, 8.061], [6.933, 4.547, 8.351], [0.434, 10.158, 10.846], [4.485, 0.013, 5.083], [3.51, 4.648, 10.59], [4.47, 0.942, 7.597], [6.666, 5.56, 14.367], [0.477, 1.61, 7.74], [4.698, 9.013, 7.145], [1.615, 8.083, 6.932], [3.073, 0.612, 15.304], [10.418, 5.896, 9.182], [4.222, 6.594, 6.426], [9.207, 3.767, 9.819], [6.673, 3.397, 10.5], [10.227, 4.294, 7.082], [6.672, 10.283, 8.46], [4.247, 7.346, 12.854], [7.097, 1.298, 11.893], [5.058, 1.201, 6.08], [0.939, 4.504, 14.043], [3.952, 9.093, 5.682], [10.019, 10.494, 9.56], [4.401, 7.62, 5.145], [2.312, 8.982, 5.723], [0.42, 6.954, 6.86], [5.369, 7.274, 16.454], [8.428, 6.353, 7.358], [3.405, 3.568, 9.496], [5.656, 6.439, 7.168], [1.884, 0.342, 10.618], [4.059, 3.789, 8.021], [3.474, 0.56, 10.597], [3.597, 2.043, 9.918], [7.696, 3.458, 9.27], [4.502, 2.638, 5.629], [7.608, 0.792, 7.561], [0.862, 3.185, 7.557], [8.03, 2.126, 8.432], [6.817, 7.075, 11.106], [3.771, 6.038, 13.719], [0.122, 4.5, 9.97], [9.959, 5.845, 7.599], [2.048, 3.235, 6.457], [0.674, 8.589, 11.052], [10.395, 0.1, 7.994], [6.858, 6.895, 9.484], [1.39, 3.783, 8.984], [3.802, 5.15, 5.825], [4.266, 9.95, 9.681], [3.015, 8.346, 16.417], [8.996, 0.065, 7.132], [9.356, 8.606, 16.862], [6.659, 2.814, 12.009], [0.916, 9.347, 7.733], [0.909, 3.462, 12.801], [4.154, 0.461, 12.049], [7.32, 8.534, 11.494], [6.688, 1.162, 6.245], [0.662, 4.34, 11.438], [2.917, 7.122, 7.341], [7.698, 3.663, 12.97], [6.396, 10.078, 18.386], [0.912, 0.9, 20.67], [2.062, 6.091, 17.952], [6.368, 0.361, 24.873], [8.032, 4.405, 18.624], [1.328, 0.956, 17.255], [8.298, 6.137, 23.233], [9.024, 0.847, 17.344], [1.085, 9.083, 18.542], [9.562, 4.097, 22.492], [1.059, 3.824, 20.238], [7.93, 0.912, 18.974], [2.969, 2.334, 16.628], [8.788, 7.675, 21.069], [2.454, 7.687, 19.236], [5.914, 6.579, 19.897], [-0.306, 2.521, 21.358], [4.896, 5.937, 23.743], [0.516, 6.879, 19.822], [5.216, 2.408, 21.947], [4.27, 4.136, 17.278], [3.208, 9.529, 23.701], [5.231, 10.091, 20.079], [9.954, 6.01, 21.823], [7.234, 7.715, 22.527], [6.222, 4.58, 19.597], [3.187, 1.971, 18.614], [5.203, 3.059, 12.683], [6.28, 4.939, 24.717], [4.993, 1.628, 16.971], [0.0, 7.638, 22.997], [5.128, 9.98, 23.683], [0.5, 4.966, 18.57], [6.088, 8.474, 20.86], [7.042, 2.804, 22.783], [5.869, 6.196, 21.927], [10.148, 2.5, 13.01], [2.813, 7.943, 21.162], [1.62, 2.6, 22.618], [8.639, 2.296, 20.204], [2.372, 0.672, 22.446], [5.694, 8.008, 23.853], [4.269, 6.81, 18.995], [10.22, 2.313, 16.519], [8.614, 2.838, 15.502], [6.013, 0.393, 22.066], [4.254, 4.224, 22.72], [9.727, 3.411, 18.097], [3.141, 6.669, 24.245], [2.481, 4.118, 21.733], [3.883, 3.228, 14.946], [9.411, 7.891, 18.926], [8.177, 9.395, 23.144], [9.52, 0.929, 22.588], [0.245, 0.875, 14.911], [8.533, 2.524, 24.822], [7.441, 7.14, 18.665], [1.469, 5.763, 22.21], [4.088, 1.415, 23.269], [3.844, 1.618, 13.724], [7.046, 2.643, 17.981], [7.81, 1.053, 23.704], [1.381, 3.63, 16.777], [9.786, 9.467, 21.927], [7.934, 4.18, 23.918], [5.904, 1.557, 20.022], [3.472, 0.378, 20.847], [3.994, 3.306, 20.538], [2.091, 7.796, 23.001], [1.087, 9.727, 22.749], [2.052, 0.398, 19.11], [5.035, 2.985, 18.77], [9.493, 6.035, 17.688], [1.094, 9.25, 15.908], [7.786, 5.978, 11.842], [7.58, 6.921, 16.176], [5.322, 6.824, 11.718], [5.636, 0.979, 14.482], [9.058, 9.839, 19.865], [4.85, 8.547, 13.745], [8.463, 10.166, 15.947], [6.437, 3.1, 15.64], [2.953, 7.836, 12.001], [3.69, 9.542, 18.744], [3.805, 4.442, 12.508], [3.513, 6.038, 16.188], [4.944, 9.679, 16.41], [0.919, 6.806, 15.372], [6.944, 9.137, 15.43], [8.512, 0.294, 14.059], [9.146, 5.808, 14.153], [6.59, 9.968, 13.003], [7.086, 4.917, 16.894], [9.197, 5.151, 20.082]]}, "run_times": ["melt and quench of 2 cells with the learned potential PET-MAD, 64 runs (166 atoms): 3,061 to 6,061 s each on 4 vCPUs (AMD EPYC, Intel Xeon).", "r²SCAN relaxation, 127 runs (166 atoms): 162 to 914 s each on 16 vCPUs (AMD EPYC, Intel Xeon).", "HSE06 single point, 4 runs (166 atoms): 492 to 948 s each on 16 vCPUs (AMD EPYC, Intel Xeon)."]}